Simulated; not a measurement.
{"formula": "Tl3Mg2F7", "space_group": "I4/mmm", "property": "refractive index and optical absorption", "method": {"name": "r²SCAN by independent particles, moved to HSE06's gap, without excitons, local fields, phonons or spin–orbit coupling", "program": "dft", "known_error": "In our tests on 54 crystals with direct gaps over 1.2 eV, it missed the refractive index measured below the gap by 3% on average, while Abbe numbers were about a quarter too high, and absorption near the edge was often only half the measured."}, "notes": ["If p, d or f levels of Tl form a band edge, spin–orbit coupling mixes them, which can brighten a weak or forbidden transition, though not one that parity forbids, and can shrink the spread between polarisations.", "The onsets share the error of HSE06's gap. In our tests on ten halides of Tl or Pb, HSE06 without spin–orbit coupling missed the measured gap by 0.3 eV on average, either way.", "In our tests on five halides of Tl or Pb, HSE06's gap with the coupling was 0.4 to 1.0 eV narrower than the measured one.", "Coordinates of k are in the reciprocal axes of the conventional cell.", "The remaining notes are on the crystal's structure and ground state.", "Without spin–orbit coupling, the gap in r²SCAN of a halide of Tl or Pb is typically about 10% too narrow.", "With spin–orbit coupling a gap in r²SCAN is usually too narrow, so it needn't be nearer the real one than the gap without."], "caution": "Some of these results are doubtful; see the notes after them.", "values": {"refractive_index_at_long_wavelengths": 1.82, "electronic_permittivity": 3.32, "refractive_index_at_589_nm": 1.86, "refractive_index_at_589_nm_by_polarisation": {"across c": 1.87, "along c": 1.85}, "birefringence_at_long_wavelengths": 0.019, "birefringence_at_589_nm": 0.023, "abbe_number": 27, "onset_of_direct_absorption_at_1_per_μm_eV": 4.64, "onset_above_band_gap_eV": 0.02, "onset_of_direct_absorption_at_10_per_μm_eV": 4.97, "direct_absorption_at_589_nm_per_μm": 0, "efficiency_of_an_ideal_solar_cell_0.5_μm_thick_by_direct_absorption_percent": 0.0}, "structure": {"cell": {"a": 4.036, "c": 22.397}, "sites": [["Tl", "2a", 0, 0, 0], ["Tl", "4e", 0, 0, 0.1873], ["Mg", "4e", 0, 0, 0.4084], ["F", "2b", 0, 0, 0.5], ["F", "4e", 0, 0, 0.3204], ["F", "8g", 0, 0.5, 0.0926]], "relaxed_in": "r²SCAN", "starting_structure": "a calculated one, made by putting other elements into a structure from the Materials Project or the Crystallography Open Database and relaxing it with the learned potential PET-OMat"}, "ground_state": {"method": "r²SCAN", "program": "dft", "energy_above_hull_meV_per_atom": 0, "magnetic_order": "none"}, "notes_on_the_results": {"notes": ["Every transition is moved up by 0.60 eV, which makes the least direct gap 4.64 eV, as in HSE06. That is also its band gap, to within 0.02 eV.", "The transition across r²SCAN's least direct gap, at a point near k = (0.47, 0, 0.97), is weak: its Kane energy 2|p|²/m is 0.85 eV, as a mean over polarisations (1.3 across c and 0.00 along c). The first transition at that point whose mean Kane energy is 1 eV or more lies 0.31 eV higher.", "Some polarisation reaches 1 per μm at 4.64 eV, and at 4.94 eV all of them do, a spread of 0.30 eV. By axis, it is first reached at 4.64 eV across c and 4.94 eV along c.", "Up to 12 eV, the mean ε₂, smoothed by 0.1 eV, has peaks of 3.8 at 6.0 eV, 3.4 at 8.3 eV and 5.4 at 8.9 eV.", "Spin–orbit coupling, which is left out, narrows the least direct gap by 0.21 eV, and may move the onsets by as much."]}, "run_times": {"this_property": ["HSE06 single point with band energies (12 atoms, 25 k-points, bands at 4 k-points): 17 s on 16 vCPUs (AMD EPYC).", "r²SCAN single point with independent-particle optics (12 atoms, 100 k-points, 50-point k-mesh for the optics, 93 bands, k·p interpolation between the k-points): 46 s on 4 vCPUs (Intel Xeon).", "r²SCAN single point with independent-particle optics (12 atoms, 100 k-points, 1 k-point for the optics, 22 empty bands): 14 s on 4 vCPUs (Intel Xeon).", "Together these used 8.5 vCPU-minutes."]}}